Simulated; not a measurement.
{"series": "The resistance of grain boundaries in Pt (fcc): twist on (111)", "what_changes": "the twist angle. A member keeps its usual name, which may be another description of the same boundary.", "about": "These values are gathered from the members' own records, and the series may have further members that aren't given here. A pair of members is compared in the methods that have both. The methods disagree on it if two put it in opposite orders, each by more than any stated margin, and it's otherwise too close to tell if one is within that margin. Signs are counted likewise. A percentage is null where the mean size is within the margin. Agreement between methods doesn't show that they're right.", "quantities": [{"quantity": "the specific resistance at 300 K, in fΩ m²", "methods_and_checks": ["The resistance leaves out the perfect crystals' ballistic one. This method missed its lab check. As a share of what measured polycrystals show for each boundary crossed, which is itself uncertain by up to twofold, the median resistance of clean coincidence boundaries was about 90% in Al, 20% in Cu and 20% in Ni. Against less certain measurements it was about 50% in Au and 80% in Mo. Aluminium's coherent twin resisted 9 times as much as in its one measurement, in each of two programs. Earlier studies by this method missed too, as real boundaries in bulk metals resisted more than the calculated ones."], "members": [{"member": "Σ21 (111) twist boundary, at 21.8°"}, {"member": "Σ7 (111) twist boundary, at 38.2°"}, {"member": "Σ3 (111)[1-10] symmetric tilt boundary, at 60.0°"}]}]}